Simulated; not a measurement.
{"film": "amorphous GeS₂", "gas": "HF", "bond": "Ge–S", "reaction": "Ge–S + HF → Ge–F + H–S", "method": "Plane-wave PAW DFT in VASP 6.6.1, at Γ, in fixed periodic cells with one molecule and no spin. The learned potential PET-MAD, with D3(BJ), proposed paths from each bond's roomiest sides, chose the bonds that DFT repeats, and chose the optimiser's steps. r²SCAN+rVV10 converged every minimum and saddle on its own forces at 400 eV, and relaxed down both sides of each saddle. Vibrations, and the energies that an outcome or a doubt quotes, are also at those settings. The other energies are single points at those structures, at 600 eV and with harder PAW datasets for most non-metals, in r²SCAN+rVV10, r²SCAN, rev-vdW-DF2 and PBE0-D3(BJ), of which the last three may prefer other structures. The top and the products were also tried as a triplet and with opposed spins, in r²SCAN+rVV10.", "cells": "The film is modelled by 6 periodic cells, with no surface, which were chosen from 10 for a low energy and a wide gap. First a learned NEP potential quenched them from the melt at a median of about 0.5 K/ps under 0.3 GPa, and the learned PET-MAD-S 1.6 annealed those. r²SCAN, in an earlier build of our DFT code, then aged each by keeping whichever of over 100 local disturbances lowered it, and r²SCAN+rVV10 relaxed it to zero stress. This record uses 3 of them, with their atoms relaxed again in VASP.", "atoms_in_a_cell": {"Ge": 34, "S": 68}, "check_against_measurements": "These reactions missed our check against the literature, which is thin, and covers only H₂O and H₂ at Si–O, Ge–O, Si–Si and Si–N. With zero-point energies, r²SCAN+rVV10's lowest energies of reaction were 0.5 to 1.6 eV under four measured enthalpies, in silica, a sodium silicate and amorphous silicon, with one sign right. That mean error of 1.1 eV, or 530% of their size, misses both our first mark of 35% and the looser 0.3 eV that replaced it. Looking afterwards, we found each measured value between our lowest and typical ones, so these quickly made cells' most strained bonds are probably weaker than those that such measurements see. Only two of three measured orders were right, as H₂ came out harder to free from silicon than from its nitride. Two barriers met their mark of 25% on average, which says little: H₂'s release from silicon was 36% too high, and SiO₂'s typical barrier for H₂O matched a value that a model only extrapolates from the growth of cracks.", "known_errors": "In 14 such reactions of small molecules, all four functionals put the top too low against CCSD(T), by 0.16 to 0.23 eV on average (12 to 18%). So their agreement doesn't bound the error, and a rate may be 10³ to 10⁴ times too high at 25 °C, though tunnelling would raise the true one. Their energies of reaction were 0.03 to 0.05 eV off (4 to 8%). At 26 bonds in films, none of them a sulphide or selenide, our second DFT code agreed in r²SCAN+rVV10 to about 0.01 eV (1 to 2%). So did a 2×2×2 mesh, but for In₂O₃ and silicon's Si–Si, where it was 0.05 to 0.08 eV higher (3 to 13%). The search can miss the molecule's lowest pose near a bond, which leaves a barrier too low. The rest is by the learned potential. In a cell twice as wide, tops moved by 0.05 eV on average (3%) and products by 0.08 eV (13%), mostly down. The choice of random bonds leaves a typical value unsure by about 0.2 eV (11% of a top, and 27% of an energy of reaction), and a lowest value depends on these cells' few most strained bonds. In eight cases of silicon's compounds with no metal, a search with twice the effort moved no lowest or median top or energy of reaction by over 0.07 eV (7% of their mean size).", "definitions": "The molecule H–Y splits across one of the film's bonds M–X, to give M–Y and X–H. Here M is Ge, X is S, and Y is the molecule's F. Energies over the free gas include the strain of making room in a cell of fixed volume, which a surface would spare, and which can outweigh the bonds' own energies in a dense film or for a large molecule. The molecule reacts alone, inside the film. A second molecule, a surface, a charge or a radical can lower the barrier greatly. Other reactions, as where H goes to an atom that isn't bonded to M, weren't searched, and may be easier or end lower. These products too may lie lower once they have moved further apart. The top is the path's highest saddle, and the barrier counts from the lowest minimum found before it, which is usually the intact molecule near the bond or bound to M. Its way through the film to that minimum isn't included, and may be the slower step. The potential also proposed other forms of the molecule and of the products near the path's two ends, and the ways between those and the path weren't followed. The energy of reaction is that of the products' lowest form found. Where the film relaxed lower once the gas was taken away, energies count from that. Rates are for one bond, by harmonic transition-state theory, with no tunnelling or back reaction. Only the molecule, M, X and X's own H vibrate, none more softly than 60 cm⁻¹. A prefactor goes with the barrier as given, and so holds the zero-point term. The rate at 1 bar is the rate once there times the chance that a molecule is there, in equilibrium with an ideal gas, and free energies have each gas at 1 bar. The film needn't last at these temperatures.", "search": "The cells have 395 such bonds. The potential searched 24 at random, and 24 more whose tops or products were their cell's lowest in a quicker look at the rest. At the random ones it found a saddle at 22 and other bonds reacting too or instead at 2. Those counts aren't DFT's. At each bond with a barrier the potential then tried eight more poses of the intact molecule, and any in which the film had moved far or settled was passed over. DFT relaxed the lowest if it looked likely to add at least 0.08 eV and a tenth to the barrier, beyond any lasting change of the film at the path's start. ", "summary_eV": {"the lowest top over the free gas": {"r²SCAN+rVV10": 0.0, "r²SCAN": 0.16, "rev-vdW-DF2": 0.0, "PBE0-D3(BJ)": 0.09, "note": "Of the 6 bonds studied, the molecule splits at another bond first at 1. With the gas taken from the path's start, the film relaxes to a form 0.26 eV over its first, so energies over the bare film may be too high by as much, and the barrier off by as much. The path's stretches weren't all joined by saddles' own descents, so it may have a further hump."}, "the barrier at the bond with the lowest top": {"r²SCAN+rVV10": 0.18, "r²SCAN": 0.18, "rev-vdW-DF2": 0.15, "PBE0-D3(BJ)": 0.11, "note": "Of the 6 bonds studied, the molecule splits at another bond first at 1. With the gas taken from the path's start, the film relaxes to a form 0.26 eV over its first, so energies over the bare film may be too high by as much, and the barrier off by as much. The path's stretches weren't all joined by saddles' own descents, so it may have a further hump."}, "the lowest energy of reaction": {"r²SCAN+rVV10": -0.84, "r²SCAN": -0.71, "rev-vdW-DF2": -0.69, "PBE0-D3(BJ)": -0.7, "note": "M and X stay bonded."}, "a typical top over the free gas": {"r²SCAN+rVV10": 0.94, "r²SCAN": 1.09, "rev-vdW-DF2": 0.89, "PBE0-D3(BJ)": 1.17, "note": "It's over 3 bonds."}, "a typical barrier": {"r²SCAN+rVV10": 1.09, "r²SCAN": 1.1, "rev-vdW-DF2": 0.97, "PBE0-D3(BJ)": 1.22, "note": "It's over 3 bonds."}, "a typical energy of reaction": {"r²SCAN+rVV10": -0.07, "r²SCAN": 0.07, "rev-vdW-DF2": 0.0, "PBE0-D3(BJ)": 0.11, "note": "It's over 3 bonds."}}, "methods_agree_on": {"the sign of the lowest energy of reaction": true, "the sign of a typical energy of reaction": false, "the order of the bonds' tops": true, "the order of their energies of reaction": true}, "bonds": [{"cell": 1, "atoms_M_and_X": [10, 54], "chosen_for": "being typical", "outcome": "The path has one saddle. The barrier counts from another minimum of the molecule's, which lies 0.06 eV under the path's start. The products' lowest form is 0.18 eV under the path's own end.", "over_the_free_gas_and_the_bare_film_eV": {"before the top": {"r²SCAN+rVV10": -0.01, "r²SCAN": 0.15, "rev-vdW-DF2": 0.06, "PBE0-D3(BJ)": 0.11}, "top": {"r²SCAN+rVV10": 0.98, "r²SCAN": 1.14, "rev-vdW-DF2": 0.95, "PBE0-D3(BJ)": 1.25}, "products": {"r²SCAN+rVV10": -0.16, "r²SCAN": -0.03, "rev-vdW-DF2": -0.06, "PBE0-D3(BJ)": 0.0}}, "barrier_eV": {"r²SCAN+rVV10": 0.99, "r²SCAN": 0.99, "rev-vdW-DF2": 0.89, "PBE0-D3(BJ)": 1.14}, "r²SCAN+rVV10": {"zero-point_energies_to_add_eV": {"before the top": 0.06, "top": -0.05, "products": 0.03}, "top's_imaginary_wavenumber_with_the_rest_of_the_film_held_per_cm": 609, "bare_film": {"M's_neighbours_Å": "S 2.22, S 2.24, S 2.26, S 2.26", "X's_neighbours_Å": "Ge 2.23, Ge 2.26", "angles_at_X_from_M_degrees": [82], "distances_Å": {"M–X": 2.26}, "Bader_charges": {"M": 1.39, "X": -0.71}, "gap_at_Γ_eV": {"r²SCAN+rVV10": 1.96, "PBE0-D3(BJ)": 3.29}}, "before the top": {"distances_Å": {"M–X": 2.26, "M–Y": 3.08, "Y–H": 0.95, "X–H": 3.11}, "Bader_charges": {"M": 1.38, "X": -0.69, "Y": -0.8, "H": 0.72}, "Y's_neighbours_Å": "H 0.95", "gap_at_Γ_eV": {"r²SCAN+rVV10": 1.87, "PBE0-D3(BJ)": 3.19}}, "top": {"distances_Å": {"M–X": 2.45, "M–Y": 2.1, "Y–H": 1.39, "X–H": 1.47}, "Bader_charges": {"M": 1.51, "X": -0.56, "Y": -0.75, "H": 0.37}, "gap_at_Γ_eV": {"r²SCAN+rVV10": 1.76, "PBE0-D3(BJ)": 3.09}}, "products": {"distances_Å": {"M–X": 3.74, "M–Y": 1.77, "Y–H": 4.07, "X–H": 1.35}, "Bader_charges": {"M": 1.68, "X": -0.27, "Y": -0.73, "H": -0.01}, "Y's_neighbours_Å": "Ge 1.77", "gap_at_Γ_eV": {"r²SCAN+rVV10": 1.99, "PBE0-D3(BJ)": 3.33}}, "atoms_about_M_at_the_top_Å": "Ge(M) 0.00 0.00 0.00; F(Y) -0.94 -1.52 -1.10; S -1.41 1.28 -1.10; S 2.01 -0.74 -0.69; S 0.81 1.54 1.57; H(H) -1.08 -2.10 0.16; S(X) -0.39 -1.94 1.45; Ge 1.41 -2.70 0.19; Ge -1.76 0.25 -3.10; S 0.47 -4.28 -1.05; S -2.86 -1.69 -3.32", "rates": {"25 °C": {"log10_prefactor_per_s": 14.2, "log10_rate_once_there_per_s": -2.5, "log10_rate_at_1_bar_per_s": -9.9, "its_range_over_the_methods": [-14.5, -9.5], "free_energy_of_reaction_eV": 0.26}, "400 °C": {"log10_prefactor_per_s": 13.3, "log10_rate_once_there_per_s": 5.9, "log10_rate_at_1_bar_per_s": -1.3, "its_range_over_the_methods": [-3.3, -1.1], "free_energy_of_reaction_eV": 0.79}, "900 °C": {"log10_prefactor_per_s": 13.0, "log10_rate_once_there_per_s": 8.7, "log10_rate_at_1_bar_per_s": 1.8, "its_range_over_the_methods": [0.7, 2.0], "free_energy_of_reaction_eV": 1.46}}}}, {"cell": 1, "atoms_M_and_X": [15, 35], "chosen_for": "a low top", "outcome": "The path has one saddle. The barrier counts from another minimum of the molecule's, which lies 0.02 eV under the path's start. M and X stay bonded in the products.", "over_the_free_gas_and_the_bare_film_eV": {"before the top": {"r²SCAN+rVV10": -0.31, "r²SCAN": -0.15, "rev-vdW-DF2": -0.21, "PBE0-D3(BJ)": -0.21}, "top": {"r²SCAN+rVV10": 0.01, "r²SCAN": 0.15, "rev-vdW-DF2": 0.1, "PBE0-D3(BJ)": 0.19}, "products": {"r²SCAN+rVV10": -0.54, "r²SCAN": -0.39, "rev-vdW-DF2": -0.38, "PBE0-D3(BJ)": -0.36}}, "barrier_eV": {"r²SCAN+rVV10": 0.31, "r²SCAN": 0.31, "rev-vdW-DF2": 0.31, "PBE0-D3(BJ)": 0.4}, "r²SCAN+rVV10": {"zero-point_energies_to_add_eV": {"before the top": 0.05, "top": -0.05, "products": 0.02}, "top's_imaginary_wavenumber_with_the_rest_of_the_film_held_per_cm": 408, "bare_film": {"M's_neighbours_Å": "S 2.34, S 2.35", "X's_neighbours_Å": "Ge 2.19, Ge 2.35", "angles_at_X_from_M_degrees": [83], "distances_Å": {"M–X": 2.35}, "Bader_charges": {"M": 0.88, "X": -0.76}, "gap_at_Γ_eV": {"r²SCAN+rVV10": 1.96, "PBE0-D3(BJ)": 3.29}}, "before the top": {"distances_Å": {"M–X": 2.33, "M–Y": 3.5, "Y–H": 0.97, "X–H": 3.41}, "Bader_charges": {"M": 0.89, "X": -0.76, "Y": -0.8, "H": 0.7}, "Y's_neighbours_Å": "H 0.97", "gap_at_Γ_eV": {"r²SCAN+rVV10": 2.03, "PBE0-D3(BJ)": 3.38}}, "top": {"distances_Å": {"M–X": 2.56, "M–Y": 2.12, "Y–H": 1.16, "X–H": 1.63}, "Bader_charges": {"M": 1.03, "X": -0.74, "Y": -0.74, "H": 0.51}, "gap_at_Γ_eV": {"r²SCAN+rVV10": 2.0, "PBE0-D3(BJ)": 3.35}}, "products": {"distances_Å": {"M–X": 2.79, "M–Y": 1.81, "Y–H": 2.62, "X–H": 1.35}, "Bader_charges": {"M": 1.13, "X": -0.34, "Y": -0.76, "H": 0.03}, "Y's_neighbours_Å": "Ge 1.81", "gap_at_Γ_eV": {"r²SCAN+rVV10": 2.01, "PBE0-D3(BJ)": 3.36}}, "atoms_about_M_at_the_top_Å": "Ge(M) 0.00 0.00 0.00; F(Y) 0.77 -1.65 -1.07; H(H) 0.49 -2.19 -0.08; S -2.20 -0.39 -0.74; S(X) -0.11 -2.12 1.43; S 1.44 0.86 -2.50; Ge -2.19 -2.07 0.67; S 2.73 -3.79 0.37; S 0.36 -4.37 -2.26", "rates": {"25 °C": {"log10_prefactor_per_s": 14.2, "log10_rate_once_there_per_s": 8.9, "log10_rate_at_1_bar_per_s": 6.6, "its_range_over_the_methods": [3.6, 6.6], "free_energy_of_reaction_eV": -0.13}, "400 °C": {"log10_prefactor_per_s": 13.2, "log10_rate_once_there_per_s": 10.9, "log10_rate_at_1_bar_per_s": 6.1, "its_range_over_the_methods": [4.7, 6.1], "free_energy_of_reaction_eV": 0.38}, "900 °C": {"log10_prefactor_per_s": 13.0, "log10_rate_once_there_per_s": 11.6, "log10_rate_at_1_bar_per_s": 6.1, "its_range_over_the_methods": [5.3, 6.1], "free_energy_of_reaction_eV": 1.04}}}}, {"cell": 2, "atoms_M_and_X": [24, 53], "chosen_for": "a low top", "outcome": "The path has 2 saddles. With the rest of the film held, the reacting atoms have no unstable vibration at the top, so their softest stands in for it, and any rate is rougher.", "over_the_free_gas_and_the_bare_film_eV": {"before the top": {"r²SCAN+rVV10": -0.18, "r²SCAN": -0.02, "rev-vdW-DF2": -0.16, "PBE0-D3(BJ)": -0.02}, "top": {"r²SCAN+rVV10": 0.0, "r²SCAN": 0.16, "rev-vdW-DF2": 0.0, "PBE0-D3(BJ)": 0.09}, "products": {"r²SCAN+rVV10": -0.6, "r²SCAN": -0.44, "rev-vdW-DF2": -0.45, "PBE0-D3(BJ)": -0.45}}, "barrier_eV": {"r²SCAN+rVV10": 0.18, "r²SCAN": 0.18, "rev-vdW-DF2": 0.15, "PBE0-D3(BJ)": 0.11}, "r²SCAN+rVV10": {"zero-point_energies_to_add_eV": {"before the top": 0.04, "top": 0.04, "products": 0.03}, "each_step's_start,_saddle_and_end_over_the_path's_start,_at_the_search's_settings,_eV": [[0.0, 0.17, -0.26], [-0.14, 0.06, -0.46]], "bare_film": {"M's_neighbours_Å": "S 2.22, S 2.22, S 2.22, S 2.25", "X's_neighbours_Å": "Ge 2.22, Ge 2.25", "angles_at_X_from_M_degrees": [104], "distances_Å": {"M–X": 2.25}, "Bader_charges": {"M": 1.39, "X": -0.67}, "gap_at_Γ_eV": {"r²SCAN+rVV10": 1.5, "PBE0-D3(BJ)": 2.79}}, "before the top": {"distances_Å": {"M–X": 2.44, "M–Y": 3.16, "Y–H": 0.95, "X–H": 3.41}, "Bader_charges": {"M": 1.35, "X": -0.69, "Y": -0.8, "H": 0.73}, "Y's_neighbours_Å": "H 0.95", "other_bonds_changed": {"made": {"Ge–S(X)": 1}}, "gap_at_Γ_eV": {"r²SCAN+rVV10": 0.98, "PBE0-D3(BJ)": 2.23}}, "top": {"distances_Å": {"M–X": 3.21, "M–Y": 3.46, "Y–H": 0.95, "X–H": 3.43}, "Bader_charges": {"M": 1.34, "X": -0.72, "Y": -0.8, "H": 0.72}, "other_bonds_changed": {"made": {"Ge–S(X)": 1}}, "gap_at_Γ_eV": {"r²SCAN+rVV10": 0.93, "PBE0-D3(BJ)": 2.16}}, "products": {"distances_Å": {"M–X": 3.78, "M–Y": 1.79, "Y–H": 1.62, "X–H": 1.37}, "Bader_charges": {"M": 1.66, "X": -0.42, "Y": -0.74, "H": 0.21}, "Y's_neighbours_Å": "Ge 1.79", "other_bonds_changed": {"made": {"Ge–S(X)": 1}}, "gap_at_Γ_eV": {"r²SCAN+rVV10": 1.67, "PBE0-D3(BJ)": 3.01}}, "atoms_about_M_at_the_top_Å": "Ge(M) 0.00 0.00 0.00; S -1.73 -1.11 0.68; S 2.10 -0.41 0.31; S -0.64 1.30 -1.61; S(X) 0.74 0.24 3.11; F(Y) -2.25 1.83 1.88; H(H) -2.49 1.29 2.62; Ge -0.79 -0.93 4.29; S -2.80 0.01 4.35; Ge 0.84 1.29 5.14", "rates": {"25 °C": {"log10_prefactor_per_s": 12.5, "log10_rate_once_there_per_s": 9.4, "log10_rate_at_1_bar_per_s": 5.6, "its_range_over_the_methods": [2.9, 5.6], "free_energy_of_reaction_eV": -0.15}, "400 °C": {"log10_prefactor_per_s": 12.5, "log10_rate_once_there_per_s": 11.1, "log10_rate_at_1_bar_per_s": 6.0, "its_range_over_the_methods": [4.8, 6.0], "free_energy_of_reaction_eV": 0.42}, "900 °C": {"log10_prefactor_per_s": 12.5, "log10_rate_once_there_per_s": 11.7, "log10_rate_at_1_bar_per_s": 6.3, "its_range_over_the_methods": [5.6, 6.3], "free_energy_of_reaction_eV": 1.15}}}, "doubts": ["Some of these results are doubtful; see the notes after them."], "notes_on_the_results": {"doubts": ["With the gas taken from the path's start, the film relaxes to a form 0.26 eV over its first, so energies over the bare film may be too high by as much, and the barrier off by as much.", "The path's stretches weren't all joined by saddles' own descents, so it may have a further hump."]}}, {"cell": 2, "atoms_M_and_X": [30, 90], "chosen_for": "being typical", "outcome": "The path has one saddle. The barrier counts from another minimum of the molecule's, which lies 0.10 eV under the path's start.", "over_the_free_gas_and_the_bare_film_eV": {"before the top": {"r²SCAN+rVV10": -0.12, "r²SCAN": 0.01, "rev-vdW-DF2": -0.07, "PBE0-D3(BJ)": -0.04}, "top": {"r²SCAN+rVV10": 0.91, "r²SCAN": 1.06, "rev-vdW-DF2": 0.89, "PBE0-D3(BJ)": 1.15}, "products": {"r²SCAN+rVV10": 0.19, "r²SCAN": 0.33, "rev-vdW-DF2": 0.22, "PBE0-D3(BJ)": 0.39}}, "barrier_eV": {"r²SCAN+rVV10": 1.03, "r²SCAN": 1.05, "rev-vdW-DF2": 0.97, "PBE0-D3(BJ)": 1.19}, "r²SCAN+rVV10": {"zero-point_energies_to_add_eV": {"before the top": 0.05, "top": -0.05, "products": 0.03}, "top's_imaginary_wavenumber_with_the_rest_of_the_film_held_per_cm": 399, "bare_film": {"M's_neighbours_Å": "S 2.22, S 2.22, S 2.23, S 2.23", "X's_neighbours_Å": "Ge 2.21, Ge 2.23", "angles_at_X_from_M_degrees": [109], "distances_Å": {"M–X": 2.23}, "Bader_charges": {"M": 1.39, "X": -0.69}, "gap_at_Γ_eV": {"r²SCAN+rVV10": 1.5, "PBE0-D3(BJ)": 2.79}}, "before the top": {"distances_Å": {"M–X": 2.23, "M–Y": 5.01, "Y–H": 0.95, "X–H": 4.24}, "Bader_charges": {"M": 1.39, "X": -0.68, "Y": -0.8, "H": 0.72}, "Y's_neighbours_Å": "H 0.95", "gap_at_Γ_eV": {"r²SCAN+rVV10": 1.46, "PBE0-D3(BJ)": 2.75}}, "top": {"distances_Å": {"M–X": 2.57, "M–Y": 2.06, "Y–H": 1.13, "X–H": 1.64}, "Bader_charges": {"M": 1.52, "X": -0.72, "Y": -0.72, "H": 0.55}, "gap_at_Γ_eV": {"r²SCAN+rVV10": 1.54, "PBE0-D3(BJ)": 2.83}}, "products": {"distances_Å": {"M–X": 3.04, "M–Y": 1.76, "Y–H": 3.91, "X–H": 1.35}, "Bader_charges": {"M": 1.69, "X": -0.29, "Y": -0.72, "H": 0.01}, "Y's_neighbours_Å": "Ge 1.76", "gap_at_Γ_eV": {"r²SCAN+rVV10": 1.49, "PBE0-D3(BJ)": 2.78}}, "atoms_about_M_at_the_top_Å": "Ge(M) 0.00 0.00 0.00; F(Y) -1.01 -0.26 1.78; S -0.59 1.86 -1.04; S 1.91 -1.13 -0.19; S -1.73 -1.33 -0.60; H(H) -0.13 0.23 2.31; S(X) 1.32 0.93 2.00; Ge 0.73 2.97 2.53", "rates": {"25 °C": {"log10_prefactor_per_s": 14.0, "log10_rate_once_there_per_s": -3.4, "log10_rate_at_1_bar_per_s": -8.5, "its_range_over_the_methods": [-12.7, -8.3], "free_energy_of_reaction_eV": 0.61}, "400 °C": {"log10_prefactor_per_s": 13.0, "log10_rate_once_there_per_s": 5.3, "log10_rate_at_1_bar_per_s": -0.6, "its_range_over_the_methods": [-2.4, -0.5], "free_energy_of_reaction_eV": 1.14}, "900 °C": {"log10_prefactor_per_s": 12.7, "log10_rate_once_there_per_s": 8.3, "log10_rate_at_1_bar_per_s": 2.2, "its_range_over_the_methods": [1.2, 2.3], "free_energy_of_reaction_eV": 1.81}}}}, {"cell": 2, "atoms_M_and_X": [33, 93], "chosen_for": "low products", "outcome": "By the potential, the molecule splits at another bond first, so only these products are given, as DFT relaxed them from the potential's. M and X stay bonded in the products.", "over_the_free_gas_and_the_bare_film_eV": {"products": {"r²SCAN+rVV10": -0.84, "r²SCAN": -0.71, "rev-vdW-DF2": -0.69, "PBE0-D3(BJ)": -0.7}}, "r²SCAN+rVV10": {"zero-point_energies_to_add_eV": {"products": 0.02}, "bare_film": {"M's_neighbours_Å": "S 2.14, S 2.14, S 2.15", "X's_neighbours_Å": "Ge 2.14, Ge 2.34", "angles_at_X_from_M_degrees": [100], "distances_Å": {"M–X": 2.14}, "Bader_charges": {"M": 1.31, "X": -0.66}, "gap_at_Γ_eV": {"r²SCAN+rVV10": 1.5, "PBE0-D3(BJ)": 2.79}}, "products": {"distances_Å": {"M–X": 2.33, "M–Y": 1.74, "Y–H": 2.73, "X–H": 1.36}, "Bader_charges": {"M": 1.69, "X": -0.35, "Y": -0.71, "H": 0.08}, "Y's_neighbours_Å": "Ge 1.74", "gap_at_Γ_eV": {"r²SCAN+rVV10": 1.73, "PBE0-D3(BJ)": 3.04}}, "atoms_about_M_in_the_products_Å": "Ge(M) 0.00 0.00 0.00; F(Y) -0.51 -1.11 1.24; S -1.50 1.48 -0.51; S 1.89 0.95 0.52; S(X) 0.17 -1.60 -1.69; H(H) 0.31 -2.66 -0.85; Ge -2.22 -1.81 -2.20; S 1.77 -4.53 -0.23", "rates": {"25 °C": {"free_energy_of_reaction_eV": -0.42}, "400 °C": {"free_energy_of_reaction_eV": 0.12}, "900 °C": {"free_energy_of_reaction_eV": 0.8}}}}, {"cell": 3, "atoms_M_and_X": [10, 69], "chosen_for": "being typical", "outcome": "The path has one saddle.", "over_the_free_gas_and_the_bare_film_eV": {"before the top": {"r²SCAN+rVV10": -0.31, "r²SCAN": -0.17, "rev-vdW-DF2": -0.22, "PBE0-D3(BJ)": -0.24}, "top": {"r²SCAN+rVV10": 0.94, "r²SCAN": 1.08, "rev-vdW-DF2": 0.84, "PBE0-D3(BJ)": 1.1}, "products": {"r²SCAN+rVV10": -0.24, "r²SCAN": -0.1, "rev-vdW-DF2": -0.16, "PBE0-D3(BJ)": -0.06}}, "barrier_eV": {"r²SCAN+rVV10": 1.25, "r²SCAN": 1.25, "rev-vdW-DF2": 1.06, "PBE0-D3(BJ)": 1.34}, "r²SCAN+rVV10": {"zero-point_energies_to_add_eV": {"before the top": 0.05, "top": 0.02, "products": 0.02}, "top's_imaginary_wavenumber_with_the_rest_of_the_film_held_per_cm": 27, "bare_film": {"M's_neighbours_Å": "S 2.17, S 2.27, S 2.27, S 2.29", "X's_neighbours_Å": "Ge 2.22, Ge 2.27", "angles_at_X_from_M_degrees": [82], "distances_Å": {"M–X": 2.27}, "Bader_charges": {"M": 1.38, "X": -0.74}, "gap_at_Γ_eV": {"r²SCAN+rVV10": 1.73, "PBE0-D3(BJ)": 3.0}}, "before the top": {"distances_Å": {"M–X": 2.29, "M–Y": 3.81, "Y–H": 0.96, "X–H": 2.03}, "Bader_charges": {"M": 1.37, "X": -0.77, "Y": -0.79, "H": 0.71}, "Y's_neighbours_Å": "H 0.96", "gap_at_Γ_eV": {"r²SCAN+rVV10": 1.65, "PBE0-D3(BJ)": 2.93}}, "top": {"distances_Å": {"M–X": 4.0, "M–Y": 3.28, "Y–H": 1.0, "X–H": 1.87}, "Bader_charges": {"M": 1.33, "X": -0.82, "Y": -0.8, "H": 0.67}, "gap_at_Γ_eV": {"r²SCAN+rVV10": 1.61, "PBE0-D3(BJ)": 3.04}}, "products": {"distances_Å": {"M–X": 4.18, "M–Y": 1.77, "Y–H": 2.33, "X–H": 1.35}, "Bader_charges": {"M": 1.66, "X": -0.34, "Y": -0.75, "H": 0.03}, "Y's_neighbours_Å": "Ge 1.77", "gap_at_Γ_eV": {"r²SCAN+rVV10": 1.69, "PBE0-D3(BJ)": 2.99}}, "atoms_about_M_at_the_top_Å": "Ge(M) 0.00 0.00 0.00; S -0.85 1.54 1.14; S 1.96 -0.79 0.48; S -1.10 -0.92 -1.71; H(H) -0.92 -2.19 2.23; F(Y) -1.38 -1.40 2.62; Ge 1.57 -3.08 0.54; Ge -3.18 0.42 1.44; S(X) -0.22 -3.73 1.42", "rates": {"25 °C": {"log10_prefactor_per_s": 13.5, "log10_rate_once_there_per_s": -7.6, "log10_rate_at_1_bar_per_s": -9.7, "its_range_over_the_methods": [-12.5, -8.0], "free_energy_of_reaction_eV": 0.16}, "400 °C": {"log10_prefactor_per_s": 13.2, "log10_rate_once_there_per_s": 3.9, "log10_rate_at_1_bar_per_s": -0.8, "its_range_over_the_methods": [-2.0, 0.0], "free_energy_of_reaction_eV": 0.68}, "900 °C": {"log10_prefactor_per_s": 13.1, "log10_rate_once_there_per_s": 7.8, "log10_rate_at_1_bar_per_s": 2.4, "its_range_over_the_methods": [1.6, 2.8], "free_energy_of_reaction_eV": 1.33}}}}], "run_times": ["r²SCAN+rVV10 relaxation of the film alone, in VASP, 3 runs (102 atoms): 590 to 941 s each on 16 vCPUs (AMD EPYC).", "a search for the reaction's paths with the learned potential PET-MAD and D3(BJ), 3 runs (104 atoms): 2,249 to 4,934 s each on 8 vCPUs (AMD EPYC).", "r²SCAN+rVV10 search for the saddle and its two sides, in VASP, with the learned potential PET-MAD choosing the steps, 5 runs (104 atoms): 3,788 to 9,818 s each on 16 vCPUs (AMD EPYC, Intel Xeon).", "r²SCAN+rVV10 relaxation of the products, in VASP, with the learned potential PET-MAD choosing the steps, 6 runs (104 atoms): 573 to 1,053 s each on 16 vCPUs (AMD EPYC).", "r²SCAN+rVV10 relaxation of the film once the gas is taken out, in VASP, with the learned potential PET-MAD choosing the steps, 7 runs (102 atoms): 522 to 2,318 s each on 16 vCPUs (AMD EPYC, Intel Xeon).", "a search for the molecule's other poses with the learned potential PET-MAD and D3(BJ), 5 runs (104 atoms): 39 to 85 s each on 4 vCPUs (AMD EPYC).", "single points in r²SCAN+rVV10, then rev-vdW-DF2, then r²SCAN, then PBE0-D3(BJ), in VASP, 20 runs (2 to 104 atoms): 238 to 7,970 s each on 16 vCPUs (AMD EPYC, Intel Xeon).", "r²SCAN+rVV10 vibrations of the reacting atoms, by finite differences, in VASP, 22 runs (102 to 104 atoms): 1,597 to 6,187 s each on 16 vCPUs (AMD EPYC, Intel Xeon).", "r²SCAN+rVV10 single points with no spin, opposed spins and as a triplet, in VASP, 11 runs (104 atoms): 1,397 to 3,094 s each on 16 vCPUs (AMD EPYC, Intel Xeon).", "r²SCAN+rVV10 relaxation of the intact molecule, in VASP, with the learned potential PET-MAD choosing the steps (104 atoms): 347 s on 16 vCPUs (AMD EPYC).", "r²SCAN+rVV10 relaxation and vibrations of the free gas, in VASP (2 atoms): 341 s on 16 vCPUs (Intel Xeon)."]}